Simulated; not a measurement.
{"formula": "Y10PdCd3", "space_group": "P6_3/mmc", "property": "relaxed structure and formation energy", "method": {"name": "r²SCAN", "program": "dft", "known_error": "On alloys and other crystals with few anions or none in our tests, it missed measured formation enthalpies by 0.05 eV per atom and volumes by 1.5% on average. Its competing phases and elements may have used any of our builds. Put on one zero, their energies agreed within 0.13 meV per atom in nine of ten, but about one magnetic run in fifty ended in another state."}, "notes": ["A learned potential took the relaxation's first steps, and DFT finished it. No distortion of lower symmetry was looked for, except any that an order of spins or orbitals brings, so the crystal may be unstable against one.", "The hull is built from a list of measured and predicted phases of these elements, in the same method. Most of those were relaxed by a learned potential and then loosely by DFT, which in a few left the potential's cell as it was.", "In our tests the cohesive energies of 22 transition metals missed by 0.4 eV per atom on average, and a compound carries its elements' errors in proportion.", "The states at the Fermi level are averaged over about 0.1 eV.", "A label such as Y1 counts that element's sites, in the structure's order.", "The formation energy is relative to hcp Y (ferromagnetic in r²SCAN, unlike the real metal; the moments lower that metal by about 40 meV per Y atom), fcc Pd (ferromagnetic in r²SCAN, unlike the real metal; the moments lower that metal by about 10 meV per Pd atom) and hcp Cd.", "Our list of phases has no other structure of this formula, so none was compared."], "structure": {"cell": {"a": 9.792, "c": 9.716}, "sites": [["Y", "2a", 0, 0, 0], ["Y", "6h", 0.5437, 0.0874, 0.25], ["Y", "12k", 0.2076, 0.4152, 0.0608], ["Pd", "2c", "1/3", "2/3", 0.25], ["Cd", "6h", 0.884, 0.768, 0.25]], "relaxed_in": "r²SCAN", "before_relaxation": {"source": "a calculated one from the Materials Project", "space_group": "P6_3/mmc", "cell": {"a": 9.77, "c": 9.798}, "sites": [["Y", "2a", 0, 0, 0], ["Y", "6h", 0.5433, 0.0866, 0.25], ["Y", "12k", 0.2073, 0.4146, 0.0595], ["Pd", "2c", "1/3", "2/3", 0.25], ["Cd", "6h", 0.8842, 0.7684, 0.25]]}}, "values": {"formation_energy_eV_per_atom": -0.329, "energy_above_hull_meV_per_atom": 0, "cohesive_energy_eV_per_atom": 3.79, "band_gap_eV": 0.0, "states_at_fermi_level_per_eV_per_atom": 0.53, "unenhanced_sommerfeld_coefficient_mJ_per_K2_per_mol_of_atoms": 1.24, "density_g_per_cm3": 5.49, "volume_Å3_per_atom": 28.82, "magnetic_order": "none", "dimensions_of_bonding": 3, "is_polar": false, "nearest_neighbours_Å": {"Y–Pd": 2.82, "Y–Cd": 3.13}, "neighbours": {"Y1": "6 Cd at 3.13 Å and 6 Y at 3.57 Å [icosahedron]", "Y2": "2 Cd at 3.20 Å (171° apart), 1 Pd at 3.57 Å and 10 Y (6 at 3.61 and 4 at 3.68 Å)", "Y3": "1 Pd at 2.82 Å, 3 Cd (1 at 3.40 and 2 at 3.57 Å) and 10 Y at 3.57 to 3.71 Å", "Pd": "9 Y (6 at 2.82 and 3 at 3.57 Å)", "Cd": "10 Y at 3.13 to 3.57 Å and 2 Cd at 3.41 Å [icosahedron]"}, "lowest_mixture_of_other_formulas": [{"formula": "Y2Cd", "space_group": "Pnma", "share_of_atoms": 0.429, "formation_energy_eV_per_atom": -0.28, "structure_is_from": "OQMD"}, {"formula": "Y4PdCd", "space_group": "F-43m", "share_of_atoms": 0.429, "formation_energy_eV_per_atom": -0.473, "structure_is_from": "the Materials Project"}, {"formula": "Y", "share_of_atoms": 0.143}], "energy_above_that_mixture_meV_per_atom": -6}, "notes_on_the_results": {"notes": ["The relaxed crystal is itself among the listed phases, one from the Materials Project, and the Materials Project or the COD lists a sample in its space group.", "No lower state came from starting with parallel spins."]}, "run_times": {"relaxation_and_ground_state": ["The learned potential PET-MAD, first guess at the structure, which DFT may not use (28 atoms): 14 s on 4 vCPUs (AMD EPYC).", "r²SCAN single point, 2 runs (28 atoms): 27 s (4×4×4 k-mesh, light settings) and 77 s (3×3×3 k-mesh, spin-polarised) on 4 vCPUs (AMD EPYC).", "r²SCAN single point, 3 runs (28 atoms): from 14 s (5×5×5 k-mesh) to 28 s (4×4×4 k-mesh, spin-polarised, light settings) on 16 vCPUs (AMD EPYC), summing to 63 s.", "r²SCAN relaxation (28 atoms, 4×4×4 k-mesh, 5 steps): 23 s on 16 vCPUs (AMD EPYC).", "r²SCAN single point with band energies (28 atoms, 4×4×4 k-mesh, bands at 56 k-points): 38 s on 16 vCPUs (AMD EPYC).", "Together these used 41 vCPU-minutes."]}}